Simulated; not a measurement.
{"formula": "TlCr5Se8", "space_group": "C2/m", "property": "the paramagnet's gap, local moments and mass enhancement, from its d electrons' repulsion", "method": {"name": "DFT+DMFT, starting from the crystal as relaxed in r²SCAN", "program": "w2dynamics 1.1.5; Quantum ESPRESSO 7.5; TRIQS 4.0.2", "settings": {"double_counting": "following", "kelvin": 600, "anion_u": true}, "run_in": "r²SCAN+DMFT at 600 K", "by_quantity": ["band gap: r²SCAN+DMFT at 600 K, paramagnetic"], "in_general": "Dynamical mean-field theory solves open d shells' density–density repulsion by quantum Monte Carlo, without magnetic order, spin–orbit coupling or correlations between atoms. It starts from DFT, with a fixed U lowering anions' p levels. U is from linear response (±0.5 eV), and J 70% of the atom's. Gaps are mostly within 1 eV of measurement (Fe₂O₃'s is nearly doubled), γ within about threefold. Some Mott insulators stay metallic. Its bands are r²SCAN's, or PBEsol's if that loop fails, lets a d count run away or loses a high spin. In our tests its gaps on r²SCAN's and PBEsol's bands differed by up to about 0.8 eV, either way. On r²SCAN's its γ was lower in 9 of 10 metals, typically by 15%, and so further below measurement in 8. On r²SCAN's bands over a third of the high-spin oxides of Mn, Fe and Co didn't settle, and so got no values. On PBEsol's, the fluoride MnF₂'s gap is 2 to 4 eV too narrow. Quantum ESPRESSO gives the bands and U. TRIQS gives the orbitals and lattice sums, and w2dynamics the Monte Carlo, which TRIQS repeats. Our own scripts run the loop, fit the self-energy, and derive gaps, masses and γ.", "caveats": ["A broad band may give none, though it holds many states. The gap is found from a self-energy that is continued from imaginary frequencies, so gaps that differ by under about 0.4 eV may differ only by noise.", "Hund's coupling, the double counting and the use of a U on anions were chosen here to suit measured gaps, masses and heat capacities, perhaps including this crystal's."]}, "structure": {"cell": {"a": 18.949, "b": 3.665, "c": 9.089, "beta": 105.32}, "sites": [["Tl", "2a", 0, 0, 0], ["Cr", "2d", 0, 0.5, 0.5], ["Cr", "4i", 0.1578, 0, 0.4743], ["Cr", "4i", 0.2044, 0, 0.8343], ["Se", "4i", 0.0761, 0, 0.6515], ["Se", "4i", 0.2619, 0, 0.3441], ["Se", "4i", 0.3299, 0, 0.0109], ["Se", "4i", 0.4164, 0, 0.6775]], "relaxed_in": "r²SCAN", "starting_structure": "a measured one from the Crystallography Open Database"}, "values": {"paramagnet's_state_by_DMFT_(insulator_semimetal_bad_metal_damped_metal_or_Fermi_liquid)": "insulator", "paramagnet's_gap_by_DMFT_in_eV": 1.0, "magnetic_ions'_share_of_the_states_at_the_poorer_edge_of_the_gap_by_DMFT_taken_as_0_if_there_is_no_gap_or_a_wide_band_sets_it_in_%": 52, "mass_enhancement_by_DMFT": null, "electronic_heat_capacity_coefficient_γ_by_DMFT_per_formula_unit_in_mJ/(mol_K²)": null, "paramagnet's_largest_lasting_local_moment_along_one_axis_by_DMFT_in_μB": 3.2, "largest_instantaneous_local_moment_along_one_axis_by_DMFT_in_μB": 3.35}, "notes_on_the_results": {"notes": ["DFT+DMFT of the paramagnet at 600 K, by w2dynamics and TRIQS on Quantum ESPRESSO's r²SCAN bands without spin (with a GGA's pseudopotentials). The p levels are lowered by a fixed U, from linear response in other compounds: 3 eV on Se. The d shells have U from linear response in PBEsol and J at 70% of the free atom's: 4.7 and 0.70 eV for Cr1; 4.8 and 0.70 eV for Cr2; 4.7 and 0.70 eV for Cr3.", "The paramagnet is an insulator, with a gap of 1.0 eV, where the bands have none. In their nearest 0.5 eV, the main bodies of states are 9% Cr1 d, 27% Cr2 d and 17% Cr3 d on the filled side and 12% Cr1 d, 28% Cr2 d and 25% Cr3 d on the empty one.", "Cr1's d shell holds 4.57 electrons with its share of the bonds (4.82 in the bands), and that number fluctuates by ±0.81. Electrons in each orbital, lowest level first (x lies along a, and z at right angles to a and b): t₂g 1.04; t₂g 1.05; t₂g (dz²) 1.05; eg 0.76; eg 0.67.", "Cr1's moment is 3.34 μB at any instant, as a root mean square along one axis, and 3.14 μB of that lasts rather than being screened. Its d states peak at about −1.1 and +1.6 eV from the middle of the gap.", "Cr2's d shell holds 4.48 electrons with its share of the bonds (4.79 in the bands), and that number fluctuates by ±0.79. Electrons in each orbital, lowest level first (x lies along a, and z at right angles to a and b): t₂g 1.05; t₂g 1.04; t₂g (dz²) 1.05; eg 0.68; eg 0.66.", "Cr2's moment is 3.35 μB at any instant, as a root mean square along one axis, and 3.15 μB of that lasts rather than being screened. Its d states peak at about −1.4 and +1.6 eV from the middle of the gap.", "Cr3's d shell holds 4.51 electrons with its share of the bonds (4.82 in the bands), and that number fluctuates by ±0.80. Electrons in each orbital, lowest level first (x lies along a, and z at right angles to a and b): t₂g 1.04; t₂g 1.04; t₂g (dz²) 1.05; eg 0.70; eg 0.68.", "Cr3's moment is 3.35 μB at any instant, as a root mean square along one axis, and 3.15 μB of that lasts rather than being screened. Its d states peak at about −1.1 and +1.5 eV from the middle of the gap. Peaks that lie over 1 eV away are rough, and may merge. A broad band may give none, though it holds many states. The gap is found from a self-energy that is continued from imaginary frequencies, so gaps that differ by under about 0.4 eV may differ only by noise."]}, "run_times": {"this_calculation": ["Quantum ESPRESSO, DFPT@PBEsol linear-response Hubbard U with its ground state (14 atoms, 3 perturbed atoms, coarse k- and q-meshes): 2.6 h on 16 vCPUs (Intel Xeon)."]}}